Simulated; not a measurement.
{"formula": "Mg2IrGa3", "space_group": "P6_3/mmc", "property": "relaxed structure and formation energy", "method": {"name": "r²SCAN", "program": "dft", "known_error": "On alloys and other crystals with few anions or none in our tests, it missed measured formation enthalpies by 0.05 eV per atom and volumes by 1.5% on average. Its competing phases and elements may have used any of our builds. Put on one zero, their energies agreed within 0.13 meV per atom in nine of ten, but about one magnetic run in fifty ended in another state."}, "notes": ["A learned potential took the relaxation's first steps, and DFT finished it. No distortion of lower symmetry was looked for, except any that an order of spins or orbitals brings, so the crystal may be unstable against one.", "The values with spin–orbit coupling rest on a further run, with no atom moved. All the others leave it out.", "The hull is built from a list of measured and predicted phases of these elements, in the same method. Most of those were relaxed by a learned potential and then loosely by DFT, which in a few left the potential's cell as it was.", "In our tests the cohesive energies of 22 transition metals missed by 0.4 eV per atom on average, and a compound carries its elements' errors in proportion.", "The states at the Fermi level are averaged over about 0.1 eV.", "The formation energy is relative to hcp Mg, fcc Ir and α-Ga.", "Our list of phases has no other structure of this formula, so none was compared."], "values": {"formation_energy_eV_per_atom": -0.411, "energy_above_hull_meV_per_atom": 13, "cohesive_energy_eV_per_atom": 3.59, "band_gap_eV": 0.0, "states_at_fermi_level_per_eV_per_atom": 0.34, "unenhanced_sommerfeld_coefficient_mJ_per_K2_per_mol_of_atoms": 0.79, "density_g_per_cm3": 7.62, "volume_Å3_per_atom": 16.34, "magnetic_order": "none", "formation_energy_with_spin_orbit_eV_per_atom": -0.408, "band_gap_with_spin_orbit_eV": 0.0, "states_at_fermi_level_with_spin_orbit_per_eV_per_atom": 0.33, "dimensions_of_bonding": 3, "is_polar": false, "nearest_neighbours_Å": {"Ga–Ga": 2.57, "Ir–Ga": 2.6, "Mg–Ga": 2.98}, "neighbours": {"Mg": "9 Ga (3 at 2.98 and 6 at 3.07 Å), 3 Ir at 3.01 Å and 4 Mg (3 at 3.11 and 1 at 3.35 Å)", "Ir": "6 Ga at 2.60 Å and 6 Mg at 3.01 Å [icosahedron]", "Ga": "4 Ga (2 at 2.57 and 2 at 2.58 Å), 2 Ir at 2.60 Å and 6 Mg (2 at 2.98 and 4 at 3.07 Å) [icosahedron]"}, "lowest_mixture_of_other_formulas": [{"formula": "MgIrGa2", "space_group": "P2_1/c", "share_of_atoms": 0.667, "formation_energy_eV_per_atom": -0.549, "structure_is_by_analogy": true}, {"formula": "MgGa", "space_group": "Cmcm", "share_of_atoms": 0.333, "formation_energy_eV_per_atom": -0.173, "structure_is_by_analogy": true}], "energy_above_that_mixture_meV_per_atom": 13}, "structure": {"cell": {"a": 5.157, "c": 8.516}, "sites": [["Mg", "4f", "1/3", "2/3", 0.0536], ["Ir", "2a", 0, 0, 0], ["Ga", "6h", 0.833, 0.666, 0.25]], "relaxed_in": "r²SCAN", "before_relaxation": {"source": "a calculated one from the Alexandria database", "space_group": "P6_3/mmc", "cell": {"a": 5.242, "c": 8.52}, "sites": [["Mg", "4f", "1/3", "2/3", 0.0559], ["Ir", "2a", 0, 0, 0], ["Ga", "6h", 0.8321, 0.6642, 0.25]]}}, "notes_on_the_results": {"notes": ["The relaxed crystal is itself among the listed phases, one from Alexandria.", "No lower state came from starting with parallel or opposed spins."]}, "run_times": {"relaxation_and_ground_state": ["The learned potential PET-MAD, first guess at the structure, which DFT may not use (12 atoms): 15 s on 4 vCPUs (AMD EPYC).", "r²SCAN single point, 7 runs (12 atoms): from 7 s (192 k-points, light settings) to 22 s (600 k-points) on 4 vCPUs (AMD EPYC), summing to 86 s.", "r²SCAN single point, 3 runs (24 atoms, spin-polarised, light settings): from 12 s (98 k-points) to 17 s (96 k-points) on 16 vCPUs (AMD EPYC), summing to 42 s.", "r²SCAN relaxation (12 atoms, 245 k-points, 5 steps): 7 s on 16 vCPUs (AMD EPYC).", "r²SCAN single point with band energies (12 atoms, 320 k-points, bands at 125 k-points): 11 s on 16 vCPUs (AMD EPYC).", "r²SCAN single point with density of states (12 atoms, 144 k-points, 1,152-point k-mesh for the density of states): 21 s on 4 vCPUs (AMD EPYC).", "r²SCAN+SOC single point with density of states (12 atoms, 144 k-points, 1,152-point k-mesh for the density of states): 20 s on 16 vCPUs (AMD EPYC).", "Together these used 29 vCPU-minutes."]}}